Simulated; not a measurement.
{"formula": "Fe3GaAs", "space_group": "P-6m2", "property": "band gap", "method": {"name": "HSE06, without phonons or spin–orbit coupling", "program": "dft", "known_error": "In our tests HSE06 closed several narrow gaps, of up to 0.3 eV, and an optical one of 0.75 eV. A zero can also be false where the real crystal has a lower symmetry."}, "notes": ["The run keeps the crystal's symmetry, so it could miss a gap that needs orbitals or charges to order.", "The remaining notes are on the crystal's structure and ground state.", "r²SCAN puts the magnetic metals Cr, Fe and Co too low in energy beside many of their compounds, so one that has been made can seem unstable, most of all where that element is among its competing phases.", "r²SCAN can give a metal moments that are too large, or that the real one lacks, and can choose the wrong order."], "structure": {"cell": {"a": 4.057, "c": 4.902}, "sites": [["Fe", "1a", 0, 0, 0], ["Fe", "2h", "1/3", "2/3", 0.249], ["Ga", "1e", "2/3", "1/3", 0], ["As", "1b", 0, 0, 0.5]], "relaxed_in": "r²SCAN", "starting_structure": "a calculated one from the Alexandria database"}, "values": {"band_gap_eV": 0.0}, "ground_state": {"method": "r²SCAN", "program": "dft", "energy_above_hull_meV_per_atom": 119, "band_gap_eV": 0.0, "magnetic_order": "ferromagnetic"}, "notes_on_the_results": {"notes": ["Neither spin has a gap at the Fermi level in HSE06."]}, "run_times": {"this_property": ["HSE06 single point with band energies (5 atoms, 294 k-points, bands at 9 k-points, spin-polarised): 3.2 min on 16 vCPUs (AMD EPYC).", "HSE06 single point (5 atoms, 294 k-points, spin-polarised): 37 s on 16 vCPUs (AMD EPYC).", "Together these used 62 vCPU-minutes."]}}